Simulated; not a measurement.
{"formula": "Ba2SnO2Se2", "space_group": "I4/mmm", "property": "effective masses", "method": {"name": "r²SCAN without spin–orbit coupling or phonons, as the bare bands' conductivity masses, averaged over each edge's carriers at 300 K", "program": "The DFT code and BoltzTraP2 26.3.1"}, "notes": ["A carrier's mass is the harmonic mean over directions.", "The distance to the next band is the least at one k-point, among the states within 0.1 eV of the edge.", "Spin–orbit coupling on its heavy atoms can change the masses markedly.", "The remaining notes are on the crystal's structure and ground state.", "With spin–orbit coupling a gap in r²SCAN is usually too narrow, so it needn't be nearer the real one than the gap without."], "caution": "Some of these results are doubtful; see the notes after them.", "values": {"electron_mass_mₑ": 0.22, "electron_masses_by_direction_mₑ": {"in the ab plane": 0.36, "along c": 0.12}, "electron_density_of_states_mass_mₑ": 0.24, "effective_density_of_conduction_states_at_300_K_per_cm3": 2.9e+18, "conduction_bottom_at": "Γ", "distance_to_the_next_conduction_band_eV": 3.21, "hole_mass_mₑ": 0.88, "hole_masses_by_direction_mₑ": {"in the ab plane": 0.63, "along c": 4.2}, "hole_density_of_states_mass_mₑ": 2.0, "effective_density_of_valence_states_at_300_K_per_cm3": 7.2e+19, "valence_top_at": "Γ", "distance_to_the_next_valence_band_eV": 0.0}, "structure": {"cell": {"a": 4.44, "c": 16.037}, "sites": [["Ba", "4e", 0, 0, 0.3802], ["Sn", "2a", 0, 0, 0], ["O", "4c", 0, 0.5, 0], ["Se", "4e", 0, 0, 0.164]], "relaxed_in": "r²SCAN", "starting_structure": "a calculated one from the Alexandria database"}, "ground_state": {"method": "r²SCAN", "program": "dft", "energy_above_hull_meV_per_atom": 88, "magnetic_order": "none"}, "notes_on_the_results": {"notes": ["Two bands meet at the valence top, to within 5 meV.", "The gap of these bands, 0.49 eV, is well under HSE06's with spin–orbit coupling, 0.82, so a light band's mass is probably too light.", "The remaining notes are on the crystal's structure and ground state.", "In r²SCAN, a gap as narrow as this crystal's is often half the real one, or less."], "on_the_method": {"known_error": "These bands' gap is far from HSE06's, which our tests don't cover, and a light band's mass can then be off by a factor of two or more."}}, "run_times": {"this_property": ["r²SCAN single point with band energies, 2 runs (7 atoms, 147 k-points): 11 s (bands at 48 k-points) and 18 s (bands at 169 k-points) on 4 vCPUs (AMD EPYC).", "r²SCAN single point with band energies, 4 runs (7 atoms, 147 k-points): from 6 s (bands at 246 k-points) to 13 s (bands at 320 k-points) on 16 vCPUs (AMD EPYC), summing to 35 s.", "BoltzTraP2, band interpolation and Boltzmann transport (7 atoms, 5 bands, 657 irreducible k-points): 21 s on 4 vCPUs (AMD EPYC).", "Together these used 13 vCPU-minutes."]}}